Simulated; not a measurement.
{"formula": "AlTiW2O8", "space_group": "P-1", "property": "surface energy and band edges", "of": {"face": "(1 0 0)", "termination": "3 O, with O at 0.11 Å beneath it as cut"}, "method": {"name": "r²SCAN+U (U = 1.4 eV on Ti and 3 eV on W) on a slab", "program": "dft", "known_error": "Magnets with a gap are untested, and on ten faces of other crystals ionisation energies were on average 0.8 eV too low in r²SCAN and 0.4 eV off in HSE06, and up to 1.7 and 1.1 too low. No slab in those tests had a U."}, "notes": ["The slab was started in the crystal's magnetic order, and no other was tried at the face.", "The moments are sizes, for each element's outermost atoms, however deep those lie. Each is within a sphere whose radius is about 0.4 of its atom's shortest bond, so a change in that bond at the face changes the value by that alone.", "The cut breaks 8.0 W–O (1.98 to 2.10 Å), 4.0 Al–O (1.94 Å) and 4.0 Ti–O (1.92 Å) bonds per nm², for the two new faces together.", "The slab is bare and stoichiometric. A learned potential (PET-OMat) chose its cut and starting positions, from which r²SCAN+U relaxed it, with its middle held. A reconstruction may have been missed.", "The values leave out spin–orbit coupling.", "The remaining notes are on the crystal's structure and ground state.", "The gap in r²SCAN+U may be too narrow, but a U on Mo or W can also open a gap in a crystal that is really a metal.", "The magnetic orders were compared without spin–orbit coupling, which is strong on W, and can change which is lowest.", "r²SCAN+U can choose the wrong magnetic order, or give one to a crystal that really has none.", "With a U, an order of the d orbitals can distort a crystal far more than it really does."], "caution": "Some of these results are doubtful; see the notes after them.", "structure": {"cell": {"a": 5.014, "b": 5.496, "c": 9.139, "alpha": 89.46, "beta": 89.07, "gamma": 89.05}, "sites": [["Al", "2i", 0.2453, 0.3441, 0.2504], ["Ti", "2i", 0.2491, 0.3521, 0.74], ["W", "2i", 0.2539, 0.8346, 0.001], ["W", "2i", 0.2566, 0.8469, 0.4975], ["O", "2i", 0.0774, 0.6299, 0.6449], ["O", "2i", 0.0858, 0.6076, 0.1357], ["O", "2i", 0.0949, 0.1178, 0.1112], ["O", "2i", 0.0982, 0.1288, 0.6212], ["O", "2i", 0.399, 0.1216, 0.3777], ["O", "2i", 0.4153, 0.6022, 0.3598], ["O", "2i", 0.4176, 0.1331, 0.8838], ["O", "2i", 0.4275, 0.643, 0.8646]], "relaxed_in": "r²SCAN+U (U = 1.4 eV on Ti and 3 eV on W)", "starting_structure": "a calculated one from the Materials Project", "slab": {"atoms": 96, "thickness_A": 20.1, "surface_cell": {"a": 5.5, "b": 9.14, "gamma": 89.5}}}, "values": {"surface_energy_J_per_m2": 1.42, "ionisation_energy_eV": 5.49, "electron_affinity_eV": 4.05, "gap_at_face_eV": 1.44, "tensile_surface_stress_averaged_over_directions_N_per_m": 1.6, "outer_atoms_move_out_from_slab_middle_A": {"O": {"least": -0.12, "greatest": 0.01}}, "moment_within_spheres_of_topmost_atoms_μB": {"W": 0.34}, "their_moment_within_spheres_in_the_crystal_μB": {"W": {"least": 0.39, "greatest": 0.87}}}, "ground_state": {"method": "r²SCAN+U", "program": "dft", "energy_above_hull_meV_per_atom": 45, "magnetic_order": "antiferromagnetic"}, "notes_on_the_results": {"notes": ["A calculation of the band edges in HSE06 failed.", "In the slab's middle, the orbitals that have a U started from the crystal's own filling. Near its faces they went on from a thinner slab's, which had started from that too. The free atoms were slightly shaken. Some or all of the outer W ions ended in another filling than the crystal's. The outer ions' other fillings weren't searched, and one may lie lower.", "Another cut of this face gives 1.38 J/m².", "The remaining notes are on the crystal's structure and ground state.", "The crystal's relaxation began in space group P2/c with 24 atoms in the primitive cell, and didn't keep that symmetry.", "Against the structure on which the magnetic orders were first compared, the lowest one's relaxation strains the crystal by up to 1.1% and shifts atoms by up to 0.10 Å.", "A U works against bonds between atoms of Mo or W, and favours moments in their place. In this crystal, atoms of Mo or W have moments, and their polyhedra share edges or faces. Not all such neighbours really bond. But if these do, their moments, their couplings and the gap may be false, and a form with shorter bonds may be more stable. An oxide may also seem much more stable than it is: of 36 with such moments, the U lowered the energy above the hull in 28, and by over 100 meV per atom in 11."]}, "run_times": {"this_property": ["The learned potential PET-OMat, first guess at the structure, which DFT may not use (24 atoms): 9 s on 4 vCPUs (Intel Xeon).", "The learned potential PET-OMat, screening and relaxations of candidate slabs, 4 runs: from 1.9 min (at most 96 atoms, 1 face) to 13 min (at most 200 atoms, 3 faces) on 16 vCPUs (AMD EPYC), summing to 27 min.", "r²SCAN+U relaxation in a fixed cell, 11 runs (spin-polarised): from 61 s (24 atoms, 60 k-points, 9 steps) to 9.4 min (96 atoms, 6 k-points, cell with vacuum, 14 steps) on 16 vCPUs (Intel Xeon), summing to 56 min.", "r²SCAN+U single point, 14 runs (spin-polarised): from 30 s (24 atoms, 60 k-points) to 4.0 min (96 atoms, 12 k-points, cell with vacuum) on 16 vCPUs (Intel Xeon), summing to 25 min.", "r²SCAN+U single point with band energies, 4 runs (spin-polarised): from 20 s (24 atoms, 32 k-points, bands at 1 k-point) to 7.8 min (96 atoms, 12 k-points, bands at 22 k-points, cell with vacuum) on 16 vCPUs (Intel Xeon), summing to 19 min.", "HSE06 single point with band energies, 2 runs (24 atoms, 32 k-points, bands at 2 k-points, spin-polarised): 2.7 to 3.5 min each on 16 vCPUs (Intel Xeon).", "PBEsol+U single point, 2 runs (24 atoms, 12 k-points, spin-polarised): 12 s each on 4 vCPUs (AMD EPYC).", "PBEsol+U search for the lowest filling of the orbitals (24 atoms, 12 k-points, spin-polarised, light settings): 64 s on 4 vCPUs (AMD EPYC).", "HSE06 single point (48 atoms, 8 k-points, spin-polarised, cell with vacuum): 40 min on 16 vCPUs (Intel Xeon).", "HSE06 single point, unfinished, 2 runs (72 atoms, 6 k-points, spin-polarised, cell with vacuum): 6.7 to 10 h each on 16 vCPUs (Intel Xeon).", "Together these used 313 vCPU-hours.", "These runs were for 4 cuts of its faces together."]}}